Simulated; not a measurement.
{"material": "Cmc2₁ WP₂(010) on P4/mmm TiAl(101)", "family": "joints between two conductors", "design": {"substrate": "TiAl", "film": "WP2", "fit": 1}, "method": "One abrupt interface between two stoichiometric slabs in vacuum, at 0 K, with the film strained to the substrate. Indices are on the axes of each space group's standard setting. Each crystal was relaxed beforehand in r²SCAN+rVV10 in VASP. The learned potential PET-MAD ranked its faces and endings, and with D3 chose the arrangement, and but for magnetic metals and some other magnets set the film's thinning and inner displacements and each slab's far face, which DFT holds as they are. r²SCAN+rVV10 in our DFT code (PAW, 480 eV, dipole correction) relaxed up to 6 Å on each side of the interface, and the same atoms of each slab alone, for up to three pairs of endings. The values are those of the pair with the highest work of separation less the cost of its two cuts, which is the potential's less what the bare slabs gain in DFT.", "check_against_measurements": {"summary": "The works were compared with published values for 30 pairs. The 6 pairs of solid elements, whose values rest on estimated surface energies, were 0.27 J/m² off (root mean square), but the 24 of a metal on a carbide, nitride or boride, mostly measured as liquid drops and then raised by 28% (the median by which the solid metals' calculated surface energies exceed their liquids' measured surface tensions), were 1.3 J/m² too high on average, and their differences hardly beat predicting none (1.15 against 1.26 J/m²). The work functions of 41 faces, nearly all of elements, were 0.31 eV off, and 0.11 eV too low on average. Works between other compounds, and the distance, are unchecked. About a fifth of the library was added after this comparison: most of its magnets, ordered alloys and semimetals, every crystal of over 24 atoms, and those with Pr, Nd or a noble gas.", "properties": {"work of separation": {"bar": "missed, with an error in a change of 1.18 J/m², against a bar of 0.45 and 1.44 for predicting no change", "least_change_taken_as_resolved": "1.45 J/m²"}, "contact potential": {"bar": "missed, with an error in a change of 0.41 eV, against a bar of 0.30 and 0.82 for predicting no change", "least_change_taken_as_resolved": "0.45 eV"}}}, "warnings": ["Nothing tests how far the two crystals would react in time, or whether this interface could be grown. Other faces, endings or oxygen contents can give very different values."], "substrate": {"formula": "TiAl", "space_group": "P4/mmm", "lattice_lengths_A": [2.806, 2.806, 4.061], "face": "(101)", "cells_in_the_ending": 1, "outer_planes_before_relaxing": "TiAl, TiAl at 2.3 Å", "on_the_relaxed_bare_face": "each element's outermost atom lies at a depth of 0.0 Å for Al and 0.1 Å for Ti", "bare_work_function_eV": 4.4}, "film": {"formula": "WP2", "space_group": "Cmc2_1", "lattice_lengths_A": [3.172, 11.144, 4.972], "face": "(010)", "cells_in_the_ending": 1, "outer_planes_before_relaxing": "P, WP at 1.3 Å", "on_the_relaxed_bare_face": "each element's outermost atom lies at a depth of 0.0 Å for P and 1.4 Å for W", "note": "The lattice lengths are the unstrained crystal's, and the bare levels the strained film's.", "bare_work_function_eV": 5.06}, "fit": "7 cells of WP₂(010) on 8 of TiAl(101), with [001] along [10-1], in 110.8 Å² and 206 atoms; the film is strained by +1.1% and −0.7% in the plane and +0.0% along its normal", "values": {"work_of_separation_J_per_m2": 2.81, "shortest_distance_across_A": 2.31, "contact_potential_eV": 0.66}, "standard_errors": {}, "definitions": {"work_of_separation_J_per_m2": "The energy to part the interface into two relaxed slabs, with the film still strained.", "shortest_distance_across_A": "The shortest distance between an atom of the substrate and one of the film.", "contact_potential_eV": "The film's work function less the substrate's, on the bare faces that join."}, "search": ["the learned potential PET-MAD, with D3's dispersion, relaxed 32 placings, and has a work of separation of 3.08 J/m² for this one", "TiAl ends, before relaxing and in one cell of its face, in TiAl, TiAl at 2.3 Å", "WP₂ ends, before relaxing and in one cell of its face, in P, WP at 1.3 Å", "TiAl's (101) is (111) on the fcc-like axes that are often used for it"], "other_endings": [], "bonding": "shortest distance across 2.31 Å (P–Ti, the film's atom first); contacts within 1.17 times their covalent radii and 0.7 Å of both atoms' shortest: P–Ti 11.7 per nm² at 2.31–2.82 Å, P–Al 5.4 per nm² at 2.66–2.67 Å, W–Ti 0.9 per nm² at 3.14 Å", "structure": {"cell_A": [[0.0, 4.936, 0.0], [-22.45, 0.0, 0.0], [0.0, 0.0, 40.32]], "symbols": "Ti Al Ti Al Ti Al Ti Al Ti Al Ti Al Ti Al Ti Al Ti Al Ti Al Ti Al Ti Al Ti Al Ti Al Ti Al Ti Al Ti Al Ti Al Ti Al Ti Al Ti Al Ti Al Ti Al Ti Al Ti Al Ti Al Ti Al Ti Al Ti Al Ti Al Ti Al Ti Al Ti Al Ti Al Ti Al Ti Al Ti Al Ti Al Ti Al Ti Al P W P P W P P W P P W P P W P P W P P W P P W P P W P P W P P W P P W P P W P P W P P W P P W P P W P P W P P W P P W P P W P P W P P W P P W P P W P P W P P W P P W P P W P P W P P W P P W P P W P P W P P W P P W P P W P P W P P W P P W P P W P P W P", "substrate_atoms": 80, "positions_from_the_learned_potential_A": [[-19.64, 3.51, 6.89], [-18.24, 1.05, 6.77], [-19.64, 0.16, 9.17], [-18.24, 2.63, 9.15], [-19.64, 1.75, 11.46], [-18.24, 4.21, 11.46], [-19.65, 3.35, 13.73], [-18.26, 0.9, 13.67], [-19.66, 0.09, 15.91], [-18.29, 2.48, 16.06], [-16.84, 3.51, 6.89], [-15.44, 1.05, 6.77], [-16.84, 0.16, 9.17], [-15.43, 2.63, 9.15], [-16.84, 1.75, 11.46], [-15.43, 4.21, 11.46], [-16.86, 3.34, 13.74], [-15.46, 0.87, 13.72], [-17.03, 0.08, 15.91], [-15.54, 2.43, 16.03], [-14.03, 3.51, 6.89], [-12.63, 1.05, 6.77], [-14.03, 0.16, 9.17], [-12.63, 2.63, 9.15], [-14.03, 1.75, 11.46], [-12.63, 4.21, 11.46], [-14.06, 3.34, 13.77], [-12.67, 0.85, 13.79], [-14.31, 4.92, 16.1], [-12.73, 2.39, 16.06], [-11.23, 3.51, 6.89], [-9.82, 1.05, 6.77], [-11.23, 0.16, 9.17], [-9.82, 2.63, 9.15], [-11.22, 1.75, 11.46], [-9.82, 4.21, 11.46], [-11.25, 3.3, 13.79], [-9.84, 0.82, 13.8], [-11.4, 4.89, 16.14], [-9.86, 2.37, 16.07], [-8.42, 3.51, 6.89], [-7.02, 1.05, 6.77], [-8.42, 0.16, 9.17], [-7.01, 2.63, 9.15], [-8.42, 1.75, 11.46], [-7.02, 4.21, 11.46], [-8.42, 3.29, 13.79], [-6.99, 0.83, 13.8], [-8.41, 4.88, 16.13], [-6.97, 2.37, 16.07], [-5.61, 3.51, 6.89], [-4.21, 1.05, 6.77], [-5.61, 0.16, 9.17], [-4.21, 2.63, 9.15], [-5.61, 1.75, 11.46], [-4.21, 4.21, 11.46], [-5.58, 3.3, 13.79], [-4.17, 0.85, 13.78], [-5.42, 4.89, 16.14], [-4.1, 2.39, 16.06], [-2.81, 3.51, 6.89], [-1.4, 1.05, 6.77], [-2.81, 0.16, 9.17], [-1.4, 2.63, 9.15], [-2.81, 1.75, 11.46], [-1.4, 4.21, 11.46], [-2.77, 3.34, 13.77], [-1.38, 0.88, 13.71], [-2.52, 4.92, 16.09], [-1.31, 2.43, 16.03], [-0.0, 3.51, 6.89], [-21.05, 1.05, 6.77], [-0.0, 0.16, 9.17], [-21.05, 2.63, 9.15], [0.0, 1.75, 11.46], [-21.05, 4.21, 11.46], [-22.43, 3.34, 13.73], [-21.03, 0.9, 13.67], [-22.27, 0.08, 15.9], [-21.01, 2.49, 16.07], [-0.38, 1.73, 33.55], [-21.22, 3.0, 32.14], [-0.38, 4.93, 32.18], [-0.38, 2.42, 30.41], [-1.98, 0.55, 30.25], [-0.38, 4.04, 29.01], [-1.98, 1.54, 27.93], [-0.38, 3.02, 26.72], [-1.98, 4.91, 26.46], [-1.98, 2.44, 24.92], [-0.38, 0.55, 24.65], [-1.98, 4.01, 23.45], [-0.39, 1.56, 22.34], [-21.24, 3.0, 21.1], [-0.39, 4.89, 20.91], [-0.43, 2.38, 19.25], [-2.06, 0.56, 19.19], [-0.59, 4.11, 17.92], [-3.58, 1.73, 33.55], [-1.98, 3.0, 32.14], [-3.59, 4.93, 32.18], [-3.58, 2.42, 30.41], [-5.19, 0.55, 30.25], [-3.59, 4.04, 29.01], [-5.19, 1.54, 27.93], [-3.59, 3.02, 26.72], [-5.19, 4.91, 26.46], [-5.19, 2.44, 24.92], [-3.59, 0.55, 24.65], [-5.19, 4.01, 23.45], [-3.6, 1.57, 22.38], [-2.01, 3.01, 21.12], [-3.61, 4.9, 20.97], [-3.64, 2.41, 19.28], [-5.25, 0.57, 19.23], [-3.77, 4.15, 17.95], [-6.79, 1.73, 33.55], [-5.19, 3.0, 32.14], [-6.79, 4.93, 32.18], [-6.79, 2.42, 30.41], [-8.4, 0.55, 30.25], [-6.79, 4.04, 29.01], [-8.4, 1.54, 27.93], [-6.8, 3.02, 26.72], [-8.4, 4.91, 26.46], [-8.4, 2.44, 24.92], [-6.8, 0.55, 24.65], [-8.4, 4.01, 23.45], [-6.8, 1.58, 22.39], [-5.21, 3.02, 21.15], [-6.81, 4.9, 20.99], [-6.82, 2.43, 19.28], [-8.4, 0.58, 19.24], [-6.86, 4.18, 17.94], [-10.0, 1.73, 33.55], [-8.4, 3.0, 32.14], [-10.0, 4.93, 32.18], [-10.0, 2.42, 30.41], [-11.6, 0.55, 30.25], [-10.0, 4.04, 29.01], [-11.61, 1.54, 27.93], [-10.0, 3.02, 26.72], [-11.61, 4.91, 26.46], [-11.61, 2.44, 24.92], [-10.0, 0.55, 24.65], [-11.61, 4.01, 23.45], [-10.0, 1.58, 22.39], [-8.4, 3.02, 21.15], [-9.99, 4.9, 20.99], [-9.98, 2.43, 19.28], [-11.55, 0.57, 19.23], [-9.95, 4.19, 17.94], [-13.21, 1.73, 33.55], [-11.6, 3.0, 32.14], [-13.21, 4.93, 32.18], [-13.21, 2.42, 30.41], [-14.81, 0.55, 30.25], [-13.21, 4.04, 29.01], [-14.81, 1.54, 27.93], [-13.21, 3.02, 26.72], [-14.81, 4.91, 26.46], [-14.81, 2.44, 24.92], [-13.21, 0.55, 24.65], [-14.81, 4.01, 23.45], [-13.2, 1.57, 22.38], [-11.58, 3.02, 21.15], [-13.18, 4.9, 20.97], [-13.16, 2.41, 19.28], [-14.73, 0.56, 19.2], [-13.04, 4.16, 17.95], [-16.41, 1.73, 33.55], [-14.81, 3.0, 32.14], [-16.41, 4.93, 32.18], [-16.41, 2.42, 30.41], [-18.02, 0.55, 30.25], [-16.41, 4.04, 29.01], [-18.02, 1.54, 27.93], [-16.42, 3.02, 26.72], [-18.02, 4.91, 26.46], [-18.02, 2.44, 24.92], [-16.42, 0.55, 24.65], [-18.02, 4.01, 23.45], [-16.41, 1.56, 22.35], [-14.79, 3.01, 21.13], [-16.4, 4.89, 20.92], [-16.36, 2.39, 19.25], [-17.97, 0.54, 19.12], [-16.2, 4.12, 17.92], [-19.62, 1.73, 33.55], [-18.02, 3.0, 32.14], [-19.62, 4.93, 32.18], [-19.62, 2.42, 30.41], [-21.22, 0.55, 30.25], [-19.62, 4.04, 29.01], [-21.23, 1.54, 27.93], [-19.62, 3.02, 26.72], [-21.23, 4.91, 26.46], [-21.23, 2.44, 24.92], [-19.62, 0.55, 24.65], [-21.23, 4.01, 23.45], [-19.62, 1.55, 22.33], [-18.0, 3.0, 21.1], [-19.62, 4.88, 20.88], [-19.62, 2.33, 19.28], [-21.26, 0.54, 19.11], [-19.6, 4.05, 18.01]], "relaxed_positions_A": [[-19.64, 3.51, 6.89], [-18.24, 1.05, 6.77], [-19.64, 0.16, 9.17], [-18.24, 2.63, 9.15], [-19.64, 1.75, 11.46], [-18.24, 4.21, 11.46], [-19.64, 3.29, 13.77], [-18.26, 0.86, 13.68], [-19.65, 0.06, 15.93], [-18.28, 2.44, 16.14], [-16.84, 3.51, 6.89], [-15.44, 1.05, 6.77], [-16.84, 0.16, 9.17], [-15.43, 2.63, 9.15], [-16.84, 1.75, 11.46], [-15.43, 4.21, 11.46], [-16.86, 3.28, 13.76], [-15.46, 0.85, 13.73], [-17.01, 0.04, 15.92], [-15.52, 2.39, 16.06], [-14.03, 3.51, 6.89], [-12.63, 1.05, 6.77], [-14.03, 0.16, 9.17], [-12.63, 2.63, 9.15], [-14.03, 1.75, 11.46], [-12.63, 4.21, 11.46], [-14.06, 3.3, 13.78], [-12.67, 0.83, 13.79], [-14.3, 4.9, 16.09], [-12.72, 2.37, 16.06], [-11.23, 3.51, 6.89], [-9.82, 1.05, 6.77], [-11.23, 0.16, 9.17], [-9.82, 2.63, 9.15], [-11.22, 1.75, 11.46], [-9.82, 4.21, 11.46], [-11.25, 3.27, 13.81], [-9.84, 0.81, 13.82], [-11.4, 4.88, 16.15], [-9.86, 2.35, 16.07], [-8.42, 3.51, 6.89], [-7.02, 1.05, 6.77], [-8.42, 0.16, 9.17], [-7.01, 2.63, 9.15], [-8.42, 1.75, 11.46], [-7.02, 4.21, 11.46], [-8.42, 3.26, 13.82], [-6.99, 0.81, 13.82], [-8.41, 4.88, 16.16], [-6.97, 2.35, 16.07], [-5.61, 3.51, 6.89], [-4.21, 1.05, 6.77], [-5.61, 0.16, 9.17], [-4.21, 2.63, 9.15], [-5.61, 1.75, 11.46], [-4.21, 4.21, 11.46], [-5.59, 3.27, 13.8], [-4.17, 0.83, 13.79], [-5.42, 4.88, 16.15], [-4.11, 2.37, 16.06], [-2.81, 3.51, 6.89], [-1.4, 1.05, 6.77], [-2.81, 0.16, 9.17], [-1.4, 2.63, 9.15], [-2.81, 1.75, 11.46], [-1.4, 4.21, 11.46], [-2.78, 3.3, 13.78], [-1.38, 0.85, 13.73], [-2.54, 4.9, 16.08], [-1.32, 2.4, 16.06], [-0.0, 3.51, 6.89], [-21.05, 1.05, 6.77], [-0.0, 0.16, 9.17], [-21.05, 2.63, 9.15], [0.0, 1.75, 11.46], [-21.05, 4.21, 11.46], [-22.42, 3.28, 13.76], [-21.03, 0.86, 13.67], [-22.28, 0.04, 15.92], [-21.01, 2.44, 16.15], [-0.38, 1.81, 33.57], [-21.23, 3.07, 32.16], [-0.38, 5.0, 32.2], [-0.38, 2.5, 30.43], [-1.98, 0.62, 30.27], [-0.38, 4.11, 29.03], [-1.99, 1.61, 27.94], [-0.38, 3.1, 26.74], [-1.99, 4.98, 26.47], [-1.99, 2.51, 24.93], [-0.38, 0.63, 24.67], [-1.99, 4.08, 23.46], [-0.39, 1.62, 22.37], [-21.24, 3.08, 21.14], [-0.38, 4.98, 20.9], [-0.39, 2.46, 19.3], [-2.05, 0.64, 19.16], [-0.58, 4.11, 17.96], [-3.59, 1.81, 33.57], [-1.98, 3.07, 32.16], [-3.59, 5.0, 32.2], [-3.59, 2.5, 30.43], [-5.19, 0.62, 30.27], [-3.59, 4.11, 29.03], [-5.19, 1.61, 27.94], [-3.59, 3.1, 26.74], [-5.19, 4.98, 26.47], [-5.19, 2.51, 24.93], [-3.59, 0.63, 24.67], [-5.19, 4.08, 23.46], [-3.59, 1.64, 22.39], [-2.0, 3.1, 21.14], [-3.6, 5.0, 20.95], [-3.62, 2.51, 19.32], [-5.24, 0.66, 19.21], [-3.76, 4.18, 17.97], [-6.79, 1.81, 33.57], [-5.19, 3.07, 32.16], [-6.79, 5.0, 32.2], [-6.79, 2.5, 30.43], [-8.4, 0.62, 30.27], [-6.8, 4.11, 29.03], [-8.4, 1.61, 27.94], [-6.8, 3.1, 26.74], [-8.4, 4.98, 26.47], [-8.4, 2.51, 24.93], [-6.8, 0.63, 24.67], [-8.4, 4.08, 23.46], [-6.8, 1.65, 22.4], [-5.21, 3.11, 21.16], [-6.81, 5.0, 20.97], [-6.81, 2.54, 19.32], [-8.4, 0.67, 19.22], [-6.86, 4.22, 17.97], [-10.0, 1.81, 33.57], [-8.4, 3.07, 32.16], [-10.0, 5.0, 32.2], [-10.0, 2.5, 30.43], [-11.61, 0.62, 30.27], [-10.0, 4.11, 29.03], [-11.61, 1.61, 27.94], [-10.0, 3.1, 26.74], [-11.61, 4.98, 26.47], [-11.61, 2.51, 24.93], [-10.0, 0.63, 24.67], [-11.61, 4.08, 23.46], [-10.0, 1.65, 22.4], [-8.4, 3.12, 21.16], [-10.0, 5.0, 20.97], [-9.99, 2.54, 19.32], [-11.56, 0.66, 19.21], [-9.95, 4.22, 17.97], [-13.21, 1.81, 33.57], [-11.6, 3.07, 32.16], [-13.21, 5.0, 32.2], [-13.21, 2.5, 30.43], [-14.81, 0.62, 30.27], [-13.21, 4.11, 29.03], [-14.82, 1.61, 27.94], [-13.21, 3.1, 26.74], [-14.82, 4.98, 26.47], [-14.81, 2.51, 24.93], [-13.21, 0.63, 24.67], [-14.82, 4.08, 23.46], [-13.21, 1.65, 22.39], [-11.6, 3.11, 21.16], [-13.2, 5.0, 20.95], [-13.18, 2.51, 19.32], [-14.75, 0.64, 19.16], [-13.05, 4.18, 17.97], [-16.42, 1.81, 33.57], [-14.81, 3.07, 32.16], [-16.42, 5.0, 32.2], [-16.41, 2.5, 30.43], [-18.02, 0.62, 30.27], [-16.42, 4.11, 29.03], [-18.02, 1.61, 27.94], [-16.42, 3.1, 26.74], [-18.02, 4.98, 26.47], [-18.02, 2.51, 24.93], [-16.42, 0.63, 24.67], [-18.02, 4.08, 23.46], [-16.42, 1.62, 22.37], [-14.81, 3.1, 21.14], [-16.42, 4.99, 20.91], [-16.41, 2.47, 19.3], [-17.99, 0.61, 19.09], [-16.22, 4.12, 17.96], [-19.62, 1.81, 33.57], [-18.02, 3.07, 32.16], [-19.62, 5.0, 32.2], [-19.62, 2.5, 30.43], [-21.23, 0.62, 30.27], [-19.62, 4.11, 29.03], [-21.23, 1.61, 27.94], [-19.63, 3.1, 26.74], [-21.23, 4.98, 26.47], [-21.23, 2.51, 24.93], [-19.63, 0.63, 24.67], [-21.23, 4.08, 23.46], [-19.63, 1.61, 22.36], [-18.01, 3.08, 21.14], [-19.63, 4.96, 20.89], [-19.63, 2.39, 19.33], [-21.25, 0.6, 19.08], [-19.62, 4.05, 18.04]], "largest_force_eV_per_A": 0.042}, "run_times": ["structure search with the learned potential PET-MAD and D3 (206 atoms): 370 s on 16 vCPUs (AMD EPYC).", "r²SCAN+rVV10 relaxation of a slab in our DFT code, 3 runs (80 to 206 atoms): 59 to 980 s each on 16 vCPUs (AMD EPYC).", "r²SCAN+rVV10 single point of a slab in our DFT code (206 atoms): 334 s on 60 vCPUs (Intel Xeon).", "r²SCAN+rVV10 single point of a slab in our DFT code, 2 runs (80 to 126 atoms): 93 to 230 s each on 16 vCPUs (AMD EPYC, Intel Xeon)."]}